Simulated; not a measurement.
{"formula": "CuGaAl4Se8", "space_group": "P-42m", "property": "large polarons", "method": {"name": "r²SCAN, by Fröhlich's model and Feynman's solution of it, from the band masses, the Born charges and the vibrations at Γ", "program": "dft", "known_error": "In our tests on six simple semiconductors and halides, the electrons' coupling lay within 20% of the value that follows from measurements in five (listed by Devreese, arXiv:cond-mat/0004497) and was half of it in CuCl (whose measured phonon we took from memory), and holes, edges of d or f bands and compounds of Pb, Bi or Po weren't tested."}, "notes": ["Spin–orbit coupling is left out. Where an edge is made of the levels of Se, other than s levels, it can change that carrier's mass severalfold, and the other values change with the mass.", "Masses are in electron masses, at the polar phonons' energy from each band edge, and α is the Fröhlich coupling. The model leaves out short-range forces, which can trap a carrier whatever its α.", "The remaining notes are on the crystal's structure and ground state.", "r²SCAN puts Cu's and Ag's filled d levels too high, so such a compound's gap is typically 0.6 to 1.1 eV too narrow, and can close."], "caution": "Some of these results are doubtful; see the notes after them.", "values": {"electron_frohlich_coupling": 0.519, "electron_polaron_binding_meV": 19, "electron_polaron_mass_m_e": 0.32, "hole_frohlich_coupling": 1.42, "hole_polaron_binding_meV": 50, "hole_polaron_mass_m_e": 2.4, "mean_longitudinal_polar_phonon_meV": 36}, "structure": {"cell": {"a": 5.458, "c": 11.204}, "sites": [["Cu", "1a", 0, 0, 0], ["Ga", "1b", 0.5, 0.5, 0.5], ["Al", "4m", 0, 0.5, 0.246], ["Se", "4n", 0.2366, 0.2366, 0.382], ["Se", "4n", 0.2573, 0.2573, 0.876]], "relaxed_in": "r²SCAN", "starting_structure": "a calculated one, made by putting other elements into a structure from the Materials Project or the Crystallography Open Database and relaxing it with the learned potential PET-OMat"}, "ground_state": {"method": "r²SCAN", "program": "dft", "energy_above_hull_meV_per_atom": 9, "magnetic_order": "none"}, "notes_on_the_results": {"notes": ["ε∞ is 6.22 and ε₀ is 8.85, and 1/ε∞ − 1/ε₀, as a mean over directions, is 0.0478. The longitudinal polar modes that screen most lie between 15 and 52 meV. One mean stands for them only roughly.", "Electrons, at Γ: the conductivity mass is 0.29, and α uses ⟨√m⟩² = 0.29. Summed over the polar modes, α is 0.52, and with a mean phonon of 35 meV the length √(ħ/2mω) is 19.2 Å. The polaron is bound by 18.5 meV, and its mass is 0.32. Another valley at M, 0.12 eV further from the gap, is left out.", "Holes, at A: the conductivity mass is 1.6, and α uses ⟨√m⟩² = 2.2, over 2 bands. Summed over the polar modes, α is 1.42, and with a mean phonon of 35 meV the length √(ħ/2mω) is 7.0 Å. The polaron is bound by 50.3 meV, and its mass is 2.4. With the band's anisotropy, the coupling is taken to add to the polaron's mass as α = 2.05 would in a round band. By direction and band, the masses run from about 0.48 to 15 or more, so one mass stands for them only roughly.", "With so narrow a calculated gap, ε∞ and a light band's mass can be far off, and the polarons' values with them."]}, "run_times": {"this_property": ["r²SCAN DFPT Γ-point phonons, permittivity and Born charges with their ground state (14 atoms, 64 k-points, further k-points of its own for the field's response): 87 s on 16 vCPUs (AMD EPYC).", "r²SCAN single point with band energies, 2 runs (14 atoms, 32 k-points, bands at 49 k-points): 12 s each on 16 vCPUs (AMD EPYC).", "r²SCAN single point with band energies, 2 runs (14 atoms, 32 k-points, bands at 3 k-points): 10 to 11 s each on 4 vCPUs (AMD EPYC).", "Together these used 31 vCPU-minutes."]}}